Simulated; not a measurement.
{"formula": "Y3CuSiS7", "space_group": "P6_3", "property": "point defect", "of": {"defect": "Cr on Cu's site"}, "method": {"name": "r²SCAN supercell at one k-point, searched from several starting structures in PBEsol, corrected for its size, and set against HSE06's band edges", "program": "VASP 6.6.1, with our DFT code for the band edges and the permittivity, and pydefect 0.10.1 for the correction", "known_error": "Twenty-nine levels of Ti to Cu, nearly all in tetrahedral semiconductors, were 0.2 eV from measured ones on average, but both in gaps of over 3.5 eV were 0.8 too high; formation energies were 0.5 eV off for Schottky and Frenkel pairs, nearly all in halides, and a like calculation of neutral oxygen vacancies was 0.8 eV off."}, "notes": ["Charges from +5 to −3 were calculated, in a supercell of 48 atoms whose images lie 9.9 Å apart. There, at one mean-value k-point, away from Γ, VASP relaxed 50 defect structures with PBEsol, and then, with r²SCAN, the best at each charge that the defect held. A relaxation stops, often at its first step in the second functional, once it is predicted to gain under 4 meV more in the first or 8 meV in the second, and that gain is counted. One that runs out of steps may have up to 50 meV left. The size correction (after Kumagai and Oba) uses a static permittivity of 14.5 to 17.0 by axis.", "The remaining notes are on the crystal's structure and ground state.", "r²SCAN puts Cu's and Ag's filled d levels too high, so such a compound's gap is typically 0.6 to 1.1 eV too narrow, and can close."], "caution": "Some of these results are doubtful; see the notes after them.", "structure": {"cell": {"a": 9.887, "c": 5.704}, "sites": [["Y", "6c", 0.1291, 0.3574, 0], ["Cu", "2a", 0, 0, 0.4558], ["Si", "2b", "1/3", "2/3", 0.5892], ["S", "2b", "1/3", "2/3", 0.2209], ["S", "6c", 0.0941, 0.2565, 0.4713], ["S", "6c", 0.1072, 0.5835, 0.7375]], "relaxed_in": "r²SCAN", "starting_structure": "a calculated one from the Materials Project"}, "values": {"host_band_gap_eV": 2.75, "stable_charges": [2, 1, 0], "further_charges_may_be_stable": true, "transition_levels": [{"charges": "+2/+1", "above_valence_band_eV": 1.5, "below_conduction_band_eV": 1.25}, {"charges": "+1/0", "above_valence_band_eV": 1.76, "below_conduction_band_eV": 0.99}], "formation_energy_with_fermi_level_at_valence_band_top_eV": {"+4": -1.02, "+2": -2.0, "+1": -0.5, "0": 1.26}, "formation_energy_with_fermi_level_in_mid_gap_eV": 0.75, "growth_for_these_energies": {"favours_the_defect": "most", "chemical_potentials_from_elements_at_0_K_eV": {"Cr": -0.87, "Cu": -0.3}, "in_equilibrium_with": ["elemental Si", "solid Y₂S₃ (structure by analogy)", "solid Y₄Si₃S₁₂ (structure by analogy)", "solid Cr₂S₃ from the Materials Project"]}, "unpaired_electrons": {"+2": 3, "+1": 4, "0": 5}, "capture_of_a_carrier": {"charge_before": 1, "captures": "hole", "zero_phonon_line_eV": 1.5, "relaxation_energy_eV": 0.64, "mean_phonon_energy_meV": 26, "huang_rhys_factor": 24.7, "classical_barrier_to_nonradiative_capture_eV": 0.29, "emission_peak_if_radiative_eV": 0.86, "emission_width_at_300_K_eV": 0.44}}, "ground_state": {"method": "r²SCAN", "program": "our DFT code", "energy_above_hull_meV_per_atom": 0, "magnetic_order": "none"}, "notes_on_the_results": {"notes": ["Aligned by the mean electrostatic potential, HSE06's valence-band top lies 0.52 eV below r²SCAN's, and its conduction-band bottom 0.15 eV above r²SCAN's, whose gap is 2.08 eV with the supercell's settings. Unless it is said below, a deep level stays put while those edges move, so its depth changes by that edge's shift.", "At a charge of +2, with three unpaired electrons and 93% of the atoms' spin on one Cr, it has 6 S at 2.38 to 2.58 Å and 1 Cu at 2.53 Å, where Cu had 3 S at 2.22 Å, and lies 1.2 Å off the site, and one Cu atom has moved 0.9 Å away from the defect's site. At a charge of +1, with four unpaired electrons and 92% of the atoms' spin on one Cr, it has 5 S at 2.40 to 2.63 Å and 1 Cu at 2.51 Å, where Cu had 3 S at 2.22 Å, and lies 1.0 Å off the site. At a charge of 0, with five unpaired electrons and 87% of the atoms' spin on one Cr, it has 3 S at 2.34 Å and 1 Cu at 2.69 Å, where Cu had 3 S at 2.22 Å and 1 Cu at 2.85 Å, and lies 0.3 Å off the site.", "At a charge of +1 the defect can capture a hole from the valence-band top, which frees 1.50 eV. The atoms then move, by 4.7 amu^½ Å in mass-weighted distance, and give 0.64 eV to phonons, so the emission peaks at 0.86 eV. Of that relaxation, 0.21 eV is the correction for the cell's size, mostly for the ions' polarisation beyond it. The motion and its forces are only those within the cell. By the forces that set off that motion, the phonons' mean energy is 26 meV, and so the Huang–Rhys factor is 25. That makes the band 0.30 eV wide at half its height in the cold, and 0.44 eV at 300 K. The two states' parabolas cross 0.29 eV up, which is the classical barrier to capture without light. Any error in HSE06's gap passes into these energies. Stiff modes rule the phonons' mean energy, so the Huang–Rhys factor is a lower bound. This isn't the light of a transition within Cr's own d or f shells, which wasn't calculated. In our tests in GaN, this method's emission peaks were 0.15 to 0.9 eV too low.", "Where Cr has a partly filled d or f shell, its levels are less sure, since r²SCAN misplaces such a shell. At a charge of +4 a state with one unpaired electron lay lowest in PBEsol, but had some of its charge in a band. So the one that was kept, with five unpaired electrons, may be an excited state, and that charge more stable than it seems.", "With the Fermi level at the valence-band top, the formation energy is 0.19 eV at a charge of +5, 5.62 eV at −1 and 8.96 eV at −2. By these runs those charges are never stable, and in a larger cell the defect may not keep them.", "With the Fermi level less than 1.00 eV above the valence-band top its energy is below zero, so it would form until it had pushed the Fermi level back.", "At a charge of +4, where it isn't stable, the last carriers may be the band's own, which only so small a cell holds near the defect. The size correction reaches 1.8 eV, so the energy at a charge of +4 is less sure. Only the nearest neighbours are listed, so longer bonds may be left out. HSE06 often makes so wide a gap too narrow, by a few tenths of an eV or, in the widest, by over 2 eV, so levels may lie further from one edge or both than is given, and one just inside the true gap may be missed. The edges' error also passes into the formation energies of charged states, and of those with a shallow or localised carrier."]}, "run_times": {"this_property": ["Our DFT code, r²SCAN single point (24 atoms, 36 k-points): 24 s on 4 vCPUs (Intel Xeon).", "Our DFT code, HSE06 single point with band energies (24 atoms, 36 k-points, bands at 2 k-points): 3.7 min on 16 vCPUs (Intel Xeon).", "Our DFT code, r²SCAN single point with band energies (24 atoms, 45 k-points, bands at 4 k-points): 35 s on 4 vCPUs (Intel Xeon).", "Our DFT code, r²SCAN DFPT Γ-point phonons, permittivity and Born charges with their ground state (24 atoms, 45 k-points, further k-points of its own for the field's response): 1.9 min on 16 vCPUs (AMD EPYC).", "pydefect, finite-size charge corrections, 61 runs: 1 to 4 s each on 4 vCPUs, summing to 2.7 min.", "Its runs, timed or not, include those on the perfect crystal, and any on an element, but not those behind its hull of competing phases."]}}